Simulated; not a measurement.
{"formula": "TiFe6Ga", "space_group": "Cmmm", "property": "plasma frequency and Fermi velocity", "method": {"name": "r²SCAN", "program": "The DFT code and BoltzTraP2 26.3.1", "known_error": "In our tests on 28 metals, its plasma frequencies missed the measured ones by 13% in the median and were mostly too high, most of all in the magnets Fe and FeSn, at 1.7 and 2.6 times the measured."}, "notes": ["BoltzTraP2 interpolated the bands from 324 irreducible k-points. The sums over the Fermi surface are at 300 K, without spin–orbit coupling. The plasma frequency is Drude's, unscreened. All electrons are taken to have one mean free path λ, which isn't calculated. Correlations that make electrons heavier are left out.", "These are the figures of the magnetic order that is given, and can change much with that order.", "The remaining notes are on the crystal's structure and ground state.", "r²SCAN puts the magnetic metals Cr, Fe and Co too low in energy beside many of their compounds, so one that has been made can seem unstable, most of all where that element is among its competing phases.", "r²SCAN can give a metal moments that are too large, or that the real one lacks, and can choose the wrong order."], "values": {"plasma_frequency_eV": 3.87, "rms_fermi_velocity_1e5_m_per_s": 4.26, "resistivity_times_mean_free_path_1e-16_ohm_m2": 15.8, "lowest_plasma_frequency_eV": 3.53, "highest_plasma_frequency_eV": 4.36, "resistivity_times_mean_free_path_along_best_axis_1e-16_ohm_m2": 12.7, "resistivity_times_mean_free_path_along_worst_axis_1e-16_ohm_m2": 18.5, "spin_polarisation_of_current_percent": 48}, "structure": {"cell": {"a": 5.908, "b": 8.187, "c": 4.1}, "sites": [["Ti", "2a", 0, 0, 0], ["Fe", "4e", 0.25, 0.25, 0], ["Fe", "4h", 0.2478, 0, 0.5], ["Fe", "4j", 0, 0.2543, 0.5], ["Ga", "2b", 0.5, 0, 0]], "relaxed_in": "r²SCAN", "starting_structure": "a calculated one from the Alexandria database"}, "ground_state": {"method": "r²SCAN", "program": "dft", "energy_above_hull_meV_per_atom": 33, "magnetic_order": "ferrimagnetic"}, "notes_on_the_results": {"notes": ["The plasma frequency is 4.36 eV along c, 3.66 along b and 3.53 along a, with a root mean square of 3.87.", "The resistivity times λ is 12.7 × 10⁻¹⁶ Ω m² along c, 17.4 along b and 18.5 along a, with a harmonic mean of 15.8.", "The mean plasma frequency is 3.33 eV for the majority spin and 1.96 eV for the minority spin, which add in squares. In these sums the two spins have 0.18 and 0.21 states per eV and atom, with root-mean-square velocities of 5.44 and 2.93 × 10⁵ m/s. With one relaxation time, the current's spin polarisation is 48%, in favour of the majority spin."]}, "run_times": {"this_property": ["r²SCAN single point with band energies, 3 runs (8 atoms, 864 k-points, spin-polarised): from 15 s (bands at 320 k-points) to 41 s (bands at 324 k-points) on 16 vCPUs, summing to 78 s.", "BoltzTraP2, band interpolation and Boltzmann transport, 2 runs (8 atoms): 9 s (12 bands, 137 irreducible k-points) and 10 s (11 bands, 324 irreducible k-points) on 4 vCPUs (AMD EPYC).", "Together these used 22 vCPU-minutes."]}}